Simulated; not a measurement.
{"formula": "NaFePO4", "space_group": "Pnma", "property": "Bader charges", "method": {"name": "r²SCAN+U (U = 2.5 eV on Fe), with Bader's analysis of the density", "program": "our DFT code", "known_error": "In our tests on over 100 crystals, our DFT code's and VASP's mean charges of an element differed by 0.01 e in the median, and by about 0.3 e at most, in perchlorates, where our DFT code's match a calculation with all the electrons."}, "notes": ["A Bader charge is not an oxidation state: in a salt it's usually smaller, and in an alloy it also counts how the atoms share the space.", "Our own script averages the atoms' charges, and gives any maximum of the density on a bond between two like atoms of a non-metal or metalloid to those atoms.", "The remaining notes are on the crystal's structure and ground state.", "A real form can lie above another if it is made at high pressure or temperature. DFT can also misrank two forms, as r²SCAN puts rutile above anatase, and hcp Co above bcc.", "In our tests on oxides, the gap in r²SCAN with a U missed measured ones by 0.5 eV on average, and was about as often too wide as too narrow.", "r²SCAN+U can choose the wrong magnetic order, or give one to a crystal that really has none."], "caution": "The crystal's structure or ground state is in some doubt; see the notes after the results.", "values": {"mean_charges_e": {"Na": 0.88, "Fe": 1.53, "P": 3.86, "O": -1.57}, "mean_basin_volumes_Å3": {"Na": 7.9, "Fe": 10.6, "P": 2.8, "O": 14.7}}, "structure": {"cell": {"a": 10.4, "b": 6.209, "c": 4.966}, "sites": [["Na", "4a", 0, 0, 0], ["Fe", "4c", 0.2143, 0.25, 0.4819], ["P", "4c", 0.3928, 0.25, 0.94], ["O", "4c", 0.0322, 0.25, 0.6647], ["O", "4c", 0.3889, 0.25, 0.2475], ["O", "8d", 0.1777, 0.5531, 0.3129]], "relaxed_in": "r²SCAN+U (U = 2.5 eV on Fe)", "starting_structure": "a measured one from the Crystallography Open Database"}, "ground_state": {"method": "r²SCAN+U", "program": "our DFT code", "energy_above_hull_meV_per_atom": 7, "magnetic_order": "antiferromagnetic"}, "notes_on_the_results": {"notes": ["The remaining notes are on the crystal's structure and ground state.", "The crystal lies 7 meV per atom above another structure of this formula, a measured one (COD 4001804) in space group Pnma too but with its atoms arranged differently."]}, "run_times": {"this_property": ["Our DFT code, r²SCAN+U single point with Bader charges (28 atoms, 120 k-points, spin-polarised): 56 s on 16 vCPUs (AMD EPYC)."]}}